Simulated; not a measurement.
{"formula": "TlV5S8", "space_group": "Cm", "property": "orbital make-up of the electronic states", "method": {"name": "r²SCAN, with Löwdin's projections of the states", "program": "our DFT code", "known_error": "In our tests on 61 crystals, our DFT code and VASP agreed within 0.05 eV on a centre and 1 point on a share nine times in ten, but another choice of orbitals often changes a share by 10 to 60% of itself, and typically moves a centre by 0.1 eV, or by 0.3 for an early metal's d and 0.7 for a metal's p."}, "notes": ["Our DFT code projects the states on free atoms' orbitals, made orthogonal by Löwdin's method, and our own script averages over energy, so counts and shares are approximate.", "A shell's centre is the mean energy of the middle 80% of its filled states, over all its element's atoms, and its marks are the means around their 10% and 90% points. Its count includes its share of the bonds, so a formally empty shell has one too.", "Energies are from the valence-band top, and states are counted down to −17 eV. A shell may have gaps between its marks, so its centre is a mean and needn't be a level. Weight in a distant band can pull a mark far out, and the centre too.", "The shares of the highest filled and the lowest empty state are means over any states that are degenerate with them. Those within 0.3 eV can differ, since a flatter band nearby can outweigh that state.", "The rest of the states lies in shells that aren't named, such as most elements' outer s, or in no orbital, as between the atoms. Most metals' empty p shells aren't projected on, so their neighbours' counts and shares take in part of that weight.", "These states are calculated without spin–orbit coupling, which would split Tl 6p.", "The remaining notes are on the crystal's structure and ground state.", "r²SCAN can choose the wrong magnetic order, or give one to a crystal that really has none."], "caution": "The crystal's structure or ground state is in some doubt; see the notes after the results.", "values": {"filled_shells": {"Tl 6s": {"electrons_per_atom": 1.9, "centre_eV": -5.06, "lower_mark_eV": -7.0, "upper_mark_eV": -2.4}, "Tl 6p": {"electrons_per_atom": 0.9, "centre_eV": null, "lower_mark_eV": null, "upper_mark_eV": -1.9}, "V 3d": {"electrons_per_atom": 3.7, "centre_eV": -2.25, "lower_mark_eV": -5.9, "upper_mark_eV": -0.4}, "S 3p": {"electrons_per_atom": 4.7, "centre_eV": -3.67, "lower_mark_eV": -5.6, "upper_mark_eV": -1.8}}, "shares_within_0.3_eV_of_the_valence_band_top_percent": {"V 3d": 70, "S 3p": 26, "Tl 6p": 1, "the rest": 3}, "shares_within_0.3_eV_of_the_conduction_band_bottom_percent": {"V 3d": 80, "S 3p": 16, "Tl 6p": 1, "the rest": 3}, "shares_of_the_highest_filled_state_percent": {"V 3d": 65, "S 3p": 30, "Tl 6p": 1, "Tl 6s": 1, "the rest": 2}, "shares_of_the_lowest_empty_state_percent": {"V 3d": 77, "S 3p": 18, "Tl 6s": 1, "the rest": 4}, "other_spins_edge_below_the_valence_band_top_eV": 0.11, "other_spins_edge_above_the_conduction_band_bottom_eV": 0.14, "top_and_bottom_have_opposite_spins": true}, "structure": {"cell": {"a": 17.69, "b": 3.495, "c": 8.598, "beta": 105.21}, "sites": [["Tl", "2a", 0, 0, 0], ["V", "2a", 0.1534, 0, 0.4715], ["V", "2a", 0.2067, 0, 0.8414], ["V", "2a", 0.4902, 0, 0.4981], ["V", "2a", 0.7841, 0, 0.1401], ["V", "2a", 0.8462, 0, 0.5097], ["S", "2a", 0.0718, 0, 0.6522], ["S", "2a", 0.2594, 0, 0.3322], ["S", "2a", 0.3327, 0, 0.0032], ["S", "2a", 0.4116, 0, 0.6785], ["S", "2a", 0.5799, 0, 0.3169], ["S", "2a", 0.6586, 0, 0.9797], ["S", "2a", 0.7372, 0, 0.6525], ["S", "2a", 0.9214, 0, 0.3272]], "relaxed_in": "r²SCAN", "starting_structure": "a measured one from the Crystallography Open Database"}, "ground_state": {"method": "r²SCAN", "program": "our DFT code", "energy_above_hull_meV_per_atom": 0, "magnetic_order": "ferrimagnetic"}, "notes_on_the_results": {"notes": ["Part of Tl 6p lies far down, among the s bands, which pull its lower mark down to −13.6 eV, and can pull its centre too, which comes out at −6.54 eV, so neither is given as a value.", "The remaining notes are on the crystal's structure and ground state.", "Its volume ends 8% larger than in the measured structure from which it began, which is beyond the usual error.", "The crystal's relaxation began in space group C2 with 14 atoms in the primitive cell, and didn't keep that symmetry.", "Calculated moments can open a gap as narrow as this crystal's in one that is really a metal, as r²SCAN's do in TaSe₂, though a real gap may also be wider."]}, "run_times": {"this_property": ["Our DFT code, r²SCAN single point with density of states (14 atoms, 144 k-points, 784-point k-mesh for the density of states, spin-polarised): 3.7 min on 16 vCPUs (AMD EPYC)."]}}